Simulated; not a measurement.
{"formula": "BiSbO4", "space_group": "C2/c", "property": "Seebeck coefficient against doping and temperature", "of": {"carriers": "holes"}, "method": {"name": "Boltzmann equation at a constant relaxation time, on HSE06's bands with spin–orbit coupling", "program": "The DFT code and BoltzTraP2 26.3.1", "known_error": "In our only tests with gaps over 1 eV in r²SCAN, on three oxides and TiCoSb, whose gaps reach 2.2 eV, it fell short of all 14 measured coefficients, typically by a third. Our tests had bands that were fitted to HSE06's levels at fewer k-points."}, "notes": ["Each mass is that of one parabolic band with as many holes and the same conductivity or Seebeck coefficient.", "The values without an axis are for grains of all orientations side by side. In so low a symmetry the axes are the conductivity's principal ones, which are found anew at each doping and temperature.", "While one sign of carrier conducts, the coefficient depends on how the relaxation time changes with energy, and not on its length. The second set of values has scattering in proportion to the density of states, which in doped crystals missed measurements by more, nearly always falling short, and sometimes had the wrong sign.", "Doping only moves the Fermi level in the static crystal's bands, which is crude at 10²¹ per cm³. Phonon drag and polarons are left out, and whether the crystal can be so doped or so heated isn't calculated.", "The remaining notes are on the crystal's structure and ground state.", "With spin–orbit coupling a gap in r²SCAN is usually too narrow, so it needn't be nearer the real one than the gap without."], "caution": "Some of these results are doubtful; see the notes after them.", "values": {"net_doping_per_cm3": [1e+18, 1e+19, 1e+20, 1e+21], "seebeck_coefficient_microvolt_per_K": {"300 K": [772, 573, 375, 179], "600 K": [822, 623, 425, 225], "900 K": [846, 647, 449, 249]}, "seebeck_coefficient_with_scattering_by_density_of_states_microvolt_per_K": {"300 K": [762, 564, 367, 180], "600 K": [822, 623, 425, 226], "900 K": [846, 648, 450, 250]}, "seebeck_coefficient_by_axis_microvolt_per_K": {"best conducting": {"300 K": [775, 576, 378, 181], "600 K": [822, 623, 425, 225], "900 K": [842, 644, 445, 245]}, "second": {"300 K": [758, 559, 362, 168], "600 K": [816, 618, 419, 221], "900 K": [843, 645, 446, 247]}, "third": {"300 K": [783, 584, 386, 188], "600 K": [829, 630, 432, 232], "900 K": [857, 659, 460, 261]}}, "conductivity_over_relaxation_time_1e18_per_ohm_m_s": {"300 K": [0.0084, 0.084, 0.84, 8.0], "600 K": [0.0072, 0.072, 0.72, 7.0], "900 K": [0.0063, 0.063, 0.63, 6.1]}, "conductivity_over_relaxation_time_by_axis_1e18_per_ohm_m_s": {"best conducting": {"300 K": [0.013, 0.13, 1.3, 13], "600 K": [0.011, 0.11, 1.1, 11], "900 K": [0.0098, 0.098, 0.98, 9.5]}, "second": {"300 K": [0.007, 0.07, 0.69, 6.2], "600 K": [0.0055, 0.055, 0.55, 5.3], "900 K": [0.0047, 0.047, 0.47, 4.5]}, "third": {"300 K": [0.0051, 0.051, 0.51, 5.1], "600 K": [0.0047, 0.047, 0.47, 4.6], "900 K": [0.0043, 0.043, 0.43, 4.2]}}, "fermi_level_below_the_valence_band_top_eV": {"300 K": [-0.18, -0.12, -0.06, 0.01], "600 K": [-0.4, -0.28, -0.16, -0.03], "900 K": [-0.63, -0.45, -0.27, -0.08]}, "conductivity_mass_in_electron_masses": {"300 K": [3.3, 3.3, 3.4, 3.5], "600 K": [3.9, 3.9, 3.9, 4.0], "900 K": [4.5, 4.5, 4.5, 4.6]}, "seebeck_mass_in_electron_masses": {"300 K": [8.6, 8.6, 8.6, 8.0], "600 K": [6.4, 6.4, 6.3, 6.0], "900 K": [5.1, 5.1, 5.1, 4.8]}, "highest_power_factor_over_relaxation_time_1e10_W_per_m_K2_s": {"300 K": 26, "600 K": 35, "900 K": 38}, "doping_at_that_power_factor_per_cm3": {"300 K": 1e+21, "600 K": 1e+21, "900 K": 1e+21}, "seebeck_coefficient_at_that_power_factor_microvolt_per_K": {"300 K": 179, "600 K": 225, "900 K": 249}, "gap_of_these_bands_eV": 4.08}, "structure": {"cell": {"a": 12.056, "b": 4.917, "c": 5.507, "beta": 104.96}, "sites": [["Bi", "4e", 0, 0.2379, 0.25], ["Sb", "4c", 0.25, 0.25, 0], ["O", "8f", 0.0963, 0.0921, 0.9614], ["O", "8f", 0.1879, 0.4599, 0.6828]], "relaxed_in": "r²SCAN", "starting_structure": "a measured one from the Crystallography Open Database"}, "ground_state": {"method": "r²SCAN", "program": "dft", "energy_above_hull_meV_per_atom": 0, "magnetic_order": "none"}, "notes_on_the_results": {"notes": ["HSE06's levels were calculated at every k-point. A rough fit to them, from r²SCAN's bands, served only to choose the first of those k-points.", "The bands have a gap of 4.08 eV, against a gap of 3.17 eV in r²SCAN with spin–orbit coupling.", "Within 0.3 eV of their top, the valence bands have maxima at a point near k = (0.26, 0.43, 0.12) (4 valleys) and at a point near k = (0.17, 0, 0.17) (2 valleys). Here k is in the reciprocal axes of the conventional cell. Valleys with a barrier of under 15 meV between them count as one. Where two bands cross, the interpolation can make the crossing look like a valley.", "The sums count the calculated bands' states within 1.2 eV of the band edges, with BoltzTraP2's limit on the Fermi function's argument (fd._FD_XMAX) set to 60. For the second set, our script finds the mean squared velocity at each energy in bins of 0.005 meV, on up to eight randomly shifted k-meshes.", "BoltzTraP2 interpolated the bands from 421 k-points that symmetry leaves distinct, and misses further points near the edges by about 1 meV. As a check, the sums were repeated with those further points in the interpolation, with other random shifts. That changes the given tables of Seebeck coefficients and conductivities by 1% or less, with a coefficient's size taken as at least 86 μV/K and at most 500.", "The highest power factor is sought among the dopings of 10¹⁷ to 10²¹ per cm³ that give the coefficient the carriers' own sign, and leave the Fermi level within 0.5 eV of the gap. At 300, 600 and 900 K it is still rising at one of those limits.", "The remaining notes are on the crystal's structure and ground state.", "Without spin–orbit coupling, a wide gap in r²SCAN of an oxide of Bi is typically within about 10% of the measured edge of absorption."]}, "run_times": {"this_property": ["r²SCAN+SOC single point with band energies, 8 runs (12 atoms, 60 k-points): from 10 s (bands at 12 k-points) to 48 s (bands at 131 k-points) on 16 vCPUs (AMD EPYC), summing to 2.7 min.", "Gaussian-process model of a hybrid's correction to the bands, 5 runs: 2 to 5 s each on 4 vCPUs (AMD EPYC), summing to 17 s.", "HSE06+SOC single point with band energies, 10 runs (12 atoms, 30 k-points, light settings): from 77 s (bands at 14 k-points) to 19 min (bands at 146 k-points) on 16 vCPUs, summing to 68 min.", "BoltzTraP2, band interpolation and Boltzmann transport, 2 runs (12 atoms, 10 bands): 27 s (461 irreducible k-points) and 30 s (421 irreducible k-points) on 4 vCPUs (Intel Xeon).", "BoltzTraP2, band interpolation and search for valleys (12 atoms, 10 bands, 421 irreducible k-points): 5 s on 4 vCPUs (Intel Xeon).", "Together these used 19 vCPU-hours."]}}